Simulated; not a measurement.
{"formula": "Hf6WBi2", "space_group": "P-62m", "property": "plasma frequency and Fermi velocity", "method": {"name": "r²SCAN", "program": "The DFT code and BoltzTraP2 26.3.1", "known_error": "In our tests on 28 metals, its plasma frequencies missed the measured ones by 13% in the median and were mostly too high, most of all in the magnets Fe and FeSn, at 1.7 and 2.6 times the measured."}, "notes": ["BoltzTraP2 interpolated the bands from 120 irreducible k-points. The sums over the Fermi surface are at 300 K, without spin–orbit coupling. The plasma frequency is Drude's, unscreened. All electrons are taken to have one mean free path λ, which isn't calculated. Correlations that make electrons heavier are left out."], "structure": {"cell": {"a": 7.923, "c": 3.703}, "sites": [["Hf", "3f", 0.3804, 0, 0], ["Hf", "3g", 0.7517, 0, 0.5], ["W", "1a", 0, 0, 0], ["Bi", "2d", "1/3", "2/3", 0.5]], "relaxed_in": "r²SCAN", "starting_structure": "a calculated one from the Open Quantum Materials Database"}, "values": {"plasma_frequency_eV": 2.24, "rms_fermi_velocity_1e5_m_per_s": 2.77, "resistivity_times_mean_free_path_1e-16_ohm_m2": 29.6, "lowest_plasma_frequency_eV": 1.8, "highest_plasma_frequency_eV": 2.93, "resistivity_times_mean_free_path_along_best_axis_1e-16_ohm_m2": 18.1, "resistivity_times_mean_free_path_along_worst_axis_1e-16_ohm_m2": 43.3}, "ground_state": {"method": "r²SCAN", "program": "dft", "energy_above_hull_meV_per_atom": 64, "magnetic_order": "none"}, "notes_on_the_results": {"notes": ["The plasma frequency is 1.80 eV in the ab plane and 2.93 along c, with a root mean square of 2.24. On their own k-mesh, these sums have 0.56 states per eV and atom at the Fermi level.", "The resistivity times λ is 43.3 × 10⁻¹⁶ Ω m² in the ab plane and 18.1 along c, with a harmonic mean of 29.6."]}, "run_times": {"this_property": ["r²SCAN single point with band energies (9 atoms, 275 k-points, bands at 49 k-points): 61 s on 4 vCPUs (Intel Xeon).", "r²SCAN single point with band energies, 2 runs (9 atoms, 275 k-points): 28 s (bands at 120 k-points) and 29 s (bands at 320 k-points) on 16 vCPUs.", "BoltzTraP2, band interpolation and Boltzmann transport, 2 runs (9 atoms): 3 s (6 bands, 49 irreducible k-points) and 3 s (7 bands, 120 irreducible k-points) on 4 vCPUs (AMD EPYC).", "Together these used 20 vCPU-minutes."]}}